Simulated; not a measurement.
{"formula": "Cu2CdSnTe2S2", "space_group": "Fmm2", "property": "lattice thermal conductivity", "of": {"temperature_K": 300}, "method": {"name": "the phonons' Boltzmann equation with three-phonon, four-phonon and isotope scattering but none by electrons, and wave-like tunnelling between branches, on forces from r²SCAN+rVV10", "program": "The DFT code, phono3py 4.13 and FourPhonon 1.3, with our own scripts for the force constants", "known_error": "In our test of r²SCAN near 300 K on 44 crystals that are bonded in three dimensions, it lay typically 13% above single crystals' measured values and 50% above polycrystals', and one in ten was off by a factor of 2. None of those was a metal or a magnet, or held hydrogen."}, "notes": ["Te and S are ordered here on sites with like surroundings, over which a real sample may mix them at random. The conductivity is the ordered model's. Scattering by disorder is left out, so the disordered alloy's may be several times lower, above all where it mixes unlike masses.", "The conductivity is a mean over directions, for the perfect lattice as it is at 0 K, whether or not that survives to this temperature.", "The force constants were fitted to the forces in 178 randomly displaced supercells, without the long-range forces of Born charges, which need a gap.", "The strongest bonds set the cubic forces' share, which says little of a loosely held atom.", "The carriers' medians are weighted by the heat that each mode carries, and that of the free path needn't be the product of the other two. These medians follow whichever modes still carry the heat, so more scattering can raise them.", "Branches are counted from the lowest at each wavevector.", "The phonons' mesh has 1,620 wavevectors, and a listed mode's share of the heat is that of all its equivalent wavevectors together. The modes nearest Γ also stand for the longer waves that the mesh misses, so their shares, and those of the lowest frequencies, depend on the mesh. The four-phonon rates are sampled at random, so the lifetime and share of a mode that is scattered mostly that way can be far off.", "Tunnelling between branches is in the conductivity, and is left out of the shares of the heat and of the medians.", "The grains' walls are taken to scatter every phonon. The values by axis within one grain have the bulk crystal's tunnelling.", "The heat capacity and the diffusivity too are the vibrations' alone.", "The supercells' electrons are smeared by 0.2 eV, which weakens any anomaly that comes from the Fermi surface.", "Wavevectors q are in the reciprocal axes of the conventional cell.", "The values leave out spin–orbit coupling.", "The remaining notes are on the crystal's structure and ground state.", "r²SCAN+rVV10 puts Cu's and Ag's filled d levels too high, so such a compound's gap is typically 0.6 to 1.1 eV too narrow, and can close."], "values": {"conductivity_W_per_m_K": 3.5, "conductivity_by_axis_W_per_m_K": {"a": 4.2, "b": 3.7, "c": 2.5}, "isotopically_pure_conductivity_W_per_m_K": 3.5, "conductivity_in_100_nm_grains_W_per_m_K": 1.9, "conductivity_by_axis_within_one_100_nm_grain_W_per_m_K": {"a": 2.5, "b": 2.1, "c": 1.2}, "frequency_below_which_heat_is_carried_in_100_nm_grains_cm-1": {"50%": 37, "90%": 85}, "percent_of_heat_by_the_lowest_three_branches_in_100_nm_grains": 70, "lattice_thermal_diffusivity_mm2_per_s": 2.2, "isochoric_heat_capacity_MJ_per_m3_K": 1.57, "heat_carriers": {"median_free_path_nm": 82, "median_speed_km_per_s": 1.8, "median_lifetime_ps": 38, "percent_of_heat_capacity_that_carries_half_the_heat": 0.64}, "frequency_below_which_heat_is_carried_cm-1": {"50%": 29, "90%": 63}, "percent_of_heat_by_frequency_cm-1": {"0 to 10": 4, "10 to 20": 27, "20 to 30": 23, "30 to 40": 20, "40 to 50": 9, "50 to 60": 5, "60 to 70": 4, "70 to 80": 1, "80 to 90": 2, "over 90": 4}, "percent_of_heat_by_branch": {"1": 30, "2": 33, "3": 20, "4": 2, "5": 3, "6": 2, "7 to 24": 10}, "modes_that_carry_the_most_heat": [{"branch": 3, "at": "q = (1/9, 0, 0)", "equivalent_wavevectors": 2, "frequency_cm-1": 18, "speed_km_per_s": 4.0, "lifetime_ps": 170, "percent_of_heat": 3.4}, {"branch": 3, "at": "q = (0, 0, 1/5)", "equivalent_wavevectors": 2, "frequency_cm-1": 21, "speed_km_per_s": 3.7, "lifetime_ps": 94, "percent_of_heat": 2.2}, {"branch": 3, "at": "q = (0, 1/9, 1/5)", "equivalent_wavevectors": 4, "frequency_cm-1": 29, "speed_km_per_s": 3.8, "lifetime_ps": 55, "percent_of_heat": 2.1}, {"branch": 2, "at": "q = (0, 1/9, 0)", "equivalent_wavevectors": 2, "frequency_cm-1": 10, "speed_km_per_s": 2.2, "lifetime_ps": 330, "percent_of_heat": 2.1}, {"branch": 3, "at": "q = (1/9, 1/9, 0)", "equivalent_wavevectors": 4, "frequency_cm-1": 23, "speed_km_per_s": 3.6, "lifetime_ps": 68, "percent_of_heat": 1.9}, {"branch": 3, "at": "q = (0, 1/9, 0)", "equivalent_wavevectors": 2, "frequency_cm-1": 19, "speed_km_per_s": 4.1, "lifetime_ps": 89, "percent_of_heat": 1.8}, {"branch": 2, "at": "q = (1/9, 1/9, 0)", "equivalent_wavevectors": 4, "frequency_cm-1": 15, "speed_km_per_s": 2.3, "lifetime_ps": 160, "percent_of_heat": 1.8}, {"branch": 1, "at": "q = (1/9, 0, 0)", "equivalent_wavevectors": 2, "frequency_cm-1": 6, "speed_km_per_s": 1.4, "lifetime_ps": 720, "percent_of_heat": 1.8}], "heat_capacity_weighted_anharmonic_linewidth_percent_of_frequency": 2.7, "cubic_forces_at_classical_thermal_displacements_percent_of_harmonic": 22, "four_phonon_percent_of_heat_carrying_phonons_scattering": 19, "tunnelling_percent_of_conductivity": 2}, "structure": {"cell": {"a": 8.31, "b": 8.333, "c": 11.581}, "sites": [["Cu", "8b", 0.25, 0.25, 0], ["Cd", "4a", 0, 0, 0.2059], ["Sn", "4a", 0, 0, 0.7189], ["Te", "8c", 0, 0.247, 0.3694], ["S", "8d", 0.2372, 0, 0.5879]], "relaxed_in": "r²SCAN+rVV10", "starting_structure": "a calculated one from the Open Quantum Materials Database"}, "ground_state": {"method": "r²SCAN+rVV10", "program": "dft", "energy_above_hull_meV_per_atom": 58, "magnetic_order": "none"}, "notes_on_the_results": {"notes": ["In r²SCAN+rVV10 the crystal has no gap, or one of under 0.1 eV. Heat that electrons carry, which is most of a good metal's, is left out, and so is their scattering of phonons. In our test, InAs, InSb and black phosphorus, whose calculated gaps are under 0.1 eV, came within 13% of their measured conductivities. Cu, TiC and θ-TaN came within 15% of the lattice's part in published calculations that have that scattering, but W was 4 times as high. Al was about 2 to 3.5 times as high as published even without it. TiN, HfN, TaC and NbC, which were checked for their high values, were 4 to 9 times as high as published lattice parts.", "The conductivity would be 25% higher without four-phonon scattering, and 1% lower in the relaxation-time approximation.", "Our own correction for the longest sound waves, which phono3py's mesh samples poorly, gives 12% of the conductivity.", "Tunnelling isn't calculated again for the mean values without four-phonon scattering, with one isotope of each element and in grains, but is held at 0.08 W/(m K).", "By the fitted force constants, the lowest optical mode at Γ is 45 cm⁻¹, moving the atoms mostly along a, with 37% of its kinetic energy on Cd, 24% on Te, 18% on Cu and 14% on Sn; and the lowest mode of the waves that double the cell, at the zone-boundary point q = (0, 0, 1), is 29 cm⁻¹, moving the atoms mostly along a, with 47% of its kinetic energy on Te, 31% on Cu and 13% on Cd. Under 40 cm⁻¹ the fit can be off by tens of cm⁻¹, and can hide a weak instability.", "A separate calculation of its harmonic spectrum, by frozen waves, found no imaginary mode at its own wavevectors."]}, "run_times": {"this_property": ["Drawing of randomly displaced supercells: 1 s on 4 vCPUs (AMD EPYC).", "r²SCAN+rVV10 single point, 182 runs: from 13 s (24 atoms, 40 k-points) to 75 s (40 atoms, 30 k-points) on 16 vCPUs (AMD EPYC), summing to 1.7 h.", "phono3py and FourPhonon, phonon Boltzmann transport with three-phonon scattering and randomly sampled four-phonon processes, after a fit of force constants to given forces (8 atoms, 1,620 three-phonon q-points): 5.8 min on 16 vCPUs (AMD EPYC).", "Together these used 28 vCPU-hours."]}}